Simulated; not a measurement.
{"formula": "La4AgAuN", "space_group": "Cmcm", "property": "electric field gradients and quadrupole couplings", "method": {"name": "r²SCAN", "program": "dft", "known_error": "These runs use's own PAW data, which differ from the ground state's."}, "notes": ["The gradients are for atoms at rest. Vzz is the tensor's principal value of largest size. A coupling is the size of eQVzz/h, for the isotope's tabulated quadrupole moment Q (Stone, IAEA, INDC(NDS)-0833, 2021). A site's number counts its element's sites in the structure's order.", "Spin–orbit coupling is left out, which can move the gradients at and beside Au. In our tests it moved some heavy elements' by next to nothing, and Bi's in Bi₂Se₃ by over half."], "caution": "Some of these results are doubtful; see the notes after them.", "values": {"sites": {"La1": {"Vzz_1e21_V_per_m2": -10.2, "asymmetry": 0.01, "isotope": "139La", "quadrupole_coupling_size_MHz": 50.8, "highest_NQR_line_MHz": 10.9}, "La2": {"Vzz_1e21_V_per_m2": -11.3, "asymmetry": 0.03, "isotope": "139La", "quadrupole_coupling_size_MHz": 56.5, "highest_NQR_line_MHz": 12.1}, "La3": {"Vzz_1e21_V_per_m2": -27.3, "asymmetry": 0.17, "isotope": "139La", "quadrupole_coupling_size_MHz": 136, "highest_NQR_line_MHz": 29.0}, "Ag": {"Vzz_1e21_V_per_m2": 14.9, "asymmetry": 0.02}, "Au": {"Vzz_1e21_V_per_m2": 35.7, "asymmetry": 0.04, "Vzz_axis": "along b (towards a neighbouring La)", "isotope": "197Au", "quadrupole_coupling_size_MHz": 473, "highest_NQR_line_MHz": 236}, "N": {"Vzz_1e21_V_per_m2": 1.93, "asymmetry": 0.02, "isotope": "14N", "quadrupole_coupling_size_MHz": 0.952, "highest_NQR_line_MHz": 0.718}}}, "structure": {"cell": {"a": 7.212, "b": 14.986, "c": 7.213}, "sites": [["La", "4c", 0, 0.0713, 0.25], ["La", "4c", 0, 0.4237, 0.25], ["La", "8d", 0.25, 0.25, 0], ["Ag", "4c", 0, 0.6213, 0.25], ["Au", "4c", 0, 0.8759, 0.25], ["N", "4c", 0, 0.2535, 0.25]], "relaxed_in": "r²SCAN", "starting_structure": "a calculated one from the Alexandria database"}, "ground_state": {"method": "r²SCAN", "program": "dft", "energy_above_hull_meV_per_atom": 67, "magnetic_order": "none"}, "notes_on_the_results": {"notes": ["By Löwdin's projections in the DFT code, Au's d orbitals hold 9.55 electrons, and dxy + dx²−y² − (dxz + dyz)/2 − dz² is +0.03, with z along the axis of Vzz. These counts move charge from anions to cations, so they compare only between sites with like neighbours, and to about 0.03 electron. A positive imbalance makes Vzz more positive, but uneven p orbitals, which aren't counted, often outweigh it.", "The gradient at Au is less sure than the known error says. Those of linear gold(I) were 11 to 38% too small, and those of square-planar gold(III) up to 1.9 mm/s off, most of all where the measured one is near zero.", "At La1, La2, La3, Ag and N, a coarser mesh of k-points may change the gradient by up to a quarter, or by 0.04 × 10²¹ V/m² where it is small."]}, "run_times": {"this_property": ["r²SCAN single point with electric field gradients (14 atoms, 560 k-points): 2.0 min on 4 vCPUs (Intel Xeon).", "r²SCAN single point with electric field gradients on a coarser k-mesh as a check (14 atoms, 300 k-points): 76 s on 4 vCPUs (Intel Xeon).", "r²SCAN single point (14 atoms, 300 k-points): 39 s on 16 vCPUs (Intel Xeon).", "Together these used 24 vCPU-minutes."]}}